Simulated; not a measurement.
{"formula": "Ba3B6O11F2", "space_group": "P2_1", "property": "vacancy", "of": {"defect": "O vacancy", "site": ["O", "2a", 0.1765, 0.7612, 0.6237], "charge": 0}, "method": {"name": "r²SCAN supercell, relaxed in a fixed cell", "program": "dft", "known_error": "In 25 pure metals the vacancy's energy was 0.3 eV from the measured one on average and up to 1.1 eV off, and O's in twelve oxides 0.8 eV and up to 1.9; no alloy or metallic compound was checked, and of magnetic compounds only two oxides, whose O vacancies were 0.3 and 0.9 eV too high."}, "notes": ["It is in a supercell of 88 atoms that repeats every 10.6 Å.", "In the compound the chemical potential of O is at most its element's, and wherever it is lower, the vacancy costs less by as much.", "Only the neutral defect was calculated, though in a crystal with a gap a charged one may cost less.", "An element's sites are numbered in the order in which the structure lists them.", "The remaining notes are on the crystal's structure and ground state.", "The gap in r²SCAN is typically 20 to 30% too narrow, by our tests."], "structure": {"cell": {"a": 6.571, "b": 8.521, "c": 9.696, "beta": 101.27}, "sites": [["Ba", "2a", 0.0054, 0, 0.2398], ["Ba", "2a", 0.4363, 0.1537, 0.9649], ["Ba", "2a", 0.4383, 0.6465, 0.4578], ["B", "2a", 0.0052, 0.3202, 0.4524], ["B", "2a", 0.0791, 0.6274, 0.1358], ["B", "2a", 0.0821, 0.8528, 0.9338], ["B", "2a", 0.0916, 0.0959, 0.6349], ["B", "2a", 0.289, 0.3818, 0.2026], ["B", "2a", 0.3091, 0.8596, 0.7335], ["O", "2a", 0.0067, 0.6761, 0.2648], ["O", "2a", 0.0538, 0.4765, 0.4483], ["O", "2a", 0.0578, 0.022, 0.9584], ["O", "2a", 0.1164, 0.2917, 0.1582], ["O", "2a", 0.1214, 0.773, 0.0692], ["O", "2a", 0.1415, 0.2207, 0.535], ["O", "2a", 0.1765, 0.7612, 0.6237], ["O", "2a", 0.2618, 0.8214, 0.8687], ["O", "2a", 0.2841, 0.5414, 0.1864], ["O", "2a", 0.2876, 0.0241, 0.6958], ["O", "2a", 0.4704, 0.307, 0.2637], ["F", "2a", 0.3583, 0.4359, 0.8874], ["F", "2a", 0.3675, 0.933, 0.3863]], "relaxed_in": "r²SCAN", "starting_structure": "a measured one from the Crystallography Open Database"}, "values": {"formation_energy_with_its_atom_put_in_its_element_eV": 6.25, "the_same_with_no_atom_moved_eV": 6.98, "element_as": "O₂ molecules", "change_of_net_moment_muB": 0.0}, "ground_state": {"method": "r²SCAN", "program": "dft", "energy_above_hull_meV_per_atom": 0, "magnetic_order": "none"}, "notes_on_the_results": {"notes": ["Of the sites that DFT relaxed, the cheapest is O7.", "Relaxing moves the nearest atoms: 2 B by 0.16 to 0.30 Å inwards. The distances that shorten by 0.4 Å or more, to under 3.6 Å, are 1 B–B from 2.48 to 1.90 Å, 1 B–O from 3.26 to 2.78 Å and 2 B–O from 3.68 to 3.13 Å.", "The crystal's gap in r²SCAN is 5.94 eV, and the vacancy leaves 2.0 electrons in it, about 1.0 eV above the valence band. Its empty levels lie down to about 0.2 eV under the conduction band.", "A learned potential (PET-OMat) gave DFT its first guesses, and looked for other minima only at other sites. From the undistorted crystal, DFT reached the same energy. Also relaxed: O1, 0.07 eV higher (its largest move is O's 0.81 Å, its shortest new contact is B–B at 1.94 Å and its highest filled level lies about 1.7 eV above the valence band); O9, 0.11 eV higher (its largest move is O's 0.33 Å, its shortest new contact is B–B at 2.00 Å and its highest filled level lies about 1.2 eV above the valence band); O10, 0.13 eV higher (its largest move is O's 0.41 Å, its shortest new contact is B–B at 1.98 Å and its highest filled level lies about 1.4 eV above the valence band); O8, 0.16 eV higher; O3, 0.47 eV higher; O5 from its first guess, 0.68 eV higher; O5 from a pushed guess, whose vacancy moves to a neighbouring O1 site, 0.75 eV higher. Further sites were relaxed only with that potential, which can't rule out O4, O6, O11 and O2."]}, "run_times": {"this_property": ["The learned potential PET-OMat, relaxations of a supercell with a vacancy (87 atoms, 11 defect positions): 3.1 min on 16 vCPUs (AMD EPYC).", "r²SCAN relaxation in a fixed cell, 15 runs (9 k-points): from 28 s (87 atoms, 9 steps) to 2.2 min (87 atoms, 17 steps) on 16 vCPUs, summing to 16 min.", "r²SCAN single point, 40 runs: from 21 s (87 atoms, 9 k-points) to 83 s (87 atoms, 9 k-points, spin-polarised) on 16 vCPUs, summing to 32 min.", "r²SCAN single point (44 atoms, 18 k-points): 51 s on 4 vCPUs (Intel Xeon).", "Together these used 14 vCPU-hours.", "Its runs, timed or not, include those on the perfect crystal, but not any shared ones behind its element's energy."]}}